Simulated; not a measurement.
{"formula": "Hf2RuB2", "space_group": "P4/mbm", "property": "magnetic ground state among collinear orders", "method": {"name": "r²SCAN", "program": "dft", "known_error": "On metals with no moment on V to Ni or in an f shell in our tests, it told rightly whether a magnet has a net moment or is an antiferromagnet in 4 of 7, gave moments to 7 of 18 that have no magnetic order, and made weak magnets' moments several times too large. Its competing phases and elements may have used any of our builds. Put on one zero, their energies agreed within 0.13 meV per atom in nine of ten, but about one magnetic run in fifty ended in another state."}, "notes": ["The moments are spins alone, and a site's is that within a sphere whose radius is about 0.4 of its atom's shortest bond.", "The values with spin–orbit coupling rest on a further run, with no atom moved and the spins started along c. All the others leave it out.", "The polarisation is averaged over about 0.1 eV."], "caution": "Some of these results are doubtful; see the notes after them.", "structure": {"cell": {"a": 6.113, "c": 3.409}, "sites": [["Hf", "4g", 0.1803, 0.6803, 0], ["Ru", "2b", 0, 0, 0.5], ["B", "4h", 0.3928, 0.8928, 0.5]], "relaxed_in": "r²SCAN", "starting_structure": "a calculated one from the Alexandria database"}, "values": {"magnetic_order": "ferromagnetic", "kind_of_order_is_decided_in_this_method": false, "net_moment_μB_per_formula_unit": 0.08, "magnetisation_T": 0.015, "site_moments_μB": {"Ru": 0.11}, "spin_polarisation_at_fermi_level_percent": 14, "with_spin_orbit": {"net_spin_moment_μB_per_formula_unit": 0.05}, "without_it_on_the_same_k_points": {"net_spin_moment_μB_per_formula_unit": 0.06}, "list_of_orders": [{"order": "parallel spins", "energy_meV_per_magnetic_atom": 0}, {"order": "no moments", "energy_meV_per_magnetic_atom": 0.9}]}, "ground_state": {"method": "r²SCAN", "program": "dft", "energy_above_hull_meV_per_atom": 83}, "notes_on_the_results": {"notes": ["By their coarse meshes of k-points, the list's energies can be several meV off.", "The magnetic order is undecided, since the lowest states are too close to rank with confidence. The values are for one of them. DFT often gives a metal weak moments that the real one lacks, so this one's may not be real.", "No state is clearly lower than this one, of those found from seven collinear starts. The list's distances and energies, per Ru, are from rougher runs with fewer k-points, on the structure relaxed from parallel spins. With the full k-points, and relaxed only where that promised a gain, the best other state lies 0.3 meV per Ru higher. One rougher run, whose opposed spins are slight within the atomic spheres, ended 0.6 meV per Ru below parallel spins, and isn't counted among the other states."]}}